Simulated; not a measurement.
{"material": "amorphous SiO₂/largely crystalline HfO₂ with an oxide layer of 50% Nb and 50% Ta", "family": "dipole layers between amorphous silica and largely crystalline hafnia", "design": {"dopant": "Nb", "codopant": "Ta", "share": 50}, "added_cations_1e14_per_cm2": {"Nb": 3.63, "Ta": 3.63}, "method": "Learned potentials made this structure. NEP89 quenched the two films, and PET-MAD relaxed them, and then, with every mass set to 25 u, melted the middle of the stack at 5000 K, held it at 3200 K for 4.5 ps, cooled it to 1400 K in 9 ps and then to 100 K, and relaxed it. r²SCAN at 500 eV (PAW, Γ point, dipole correction) then relaxed it for up to 12 steps, towards 0.12 eV/Å. Atoms tagged 0 stayed where the potentials put them, and those tagged 2 moved as one body. The undoped stacks' and crystalline oxides' values were calculated beforehand in the DFT code, with the same PAW files. A threshold shift is the vacuum step of a blank, which is the same stack with a layer of HfO₂, less this stack's.", "check_against_measurements": "This method missed its check: for six elements, differences between mean shifts were 0.32 V off, where 0.25 was allowed and predicting no change gives 0.44. That supports a large change's direction, and not its size. The other quantities are unchecked. No measured shift was compared for Nb.", "limits": "There is no silicon channel, gate metal or fixed charge, and the layer was put at the interface by hand. The potentials have no explicit long-range electrostatics. PET-MAD's energies favour large dipoles more than r²SCAN's do, so it probably exaggerates differences between layers. The slab's free faces can set its gap. The melt's height is fixed by an assumed volume for each oxide, which the added thickness mostly repeats.", "note": "This is one small glass. Its step scatters from glass to glass by 0.6 to 1.2 V, depending on the layer, so only the mean of many is a prediction. A state's shares are as the DFT code divides it among the atoms, and another division would give other shares.", "zero_of_the_shifts": "The blank only adds HfO₂ to HfO₂, which should shift nothing, yet its vacuum step lies 0.26 ± 0.05 V from that of the stack with no layer, for an unknown cause. So the zero of these shifts is unsure by about that much, and those from the blank were mostly more negative than the measured ones. This layer's mean shift is negative from the blank and positive from the stack with no layer, so the calculation doesn't show which way it moves a threshold.", "threshold_shift_of_all_cells_V": {"mean": -0.201, "standard_error": 0.067, "cells": 128, "mean_from_the_stack_with_no_layer": 0.063}, "r2SCAN": {"vacuum_step_hafnia_less_silica_eV": -1.23, "slab_gap_eV": 3.285, "highest_filled_state_shares": {"Si": 0.0, "O": 0.94, "Hf": 0.06, "Nb": 0.0, "Ta": 0.0}, "lowest_empty_state_shares": {"Si": 0.01, "O": 0.31, "Hf": 0.03, "Nb": 0.48, "Ta": 0.17}, "threshold_shift_V": -0.912, "largest_force_left_eV_per_angstrom": 0.062, "dopants": {"Nb": {"effective_coordination_number": 4.43, "oxygen_bond_angstrom": 1.901, "share_of_its_oxygens_on_Si": 0.24, "share_of_its_oxygens_on_Hf": 0.41}, "Ta": {"effective_coordination_number": 4.88, "oxygen_bond_angstrom": 1.923, "share_of_its_oxygens_on_Si": 0.26, "share_of_its_oxygens_on_Hf": 0.42}}, "Si_O_Si_bridges": 43, "oxygens_on_one_Si": 10, "O_O_bonds": 0}, "structure_from_the_learned_potentials": {"cell_angstrom": [10.5, 10.5, 30.0], "elements": "Si Si O O O Si O Si Si O O Si O O Si O O O O O O Si O O Si Si Si Si O O O Si O O O O Si O Si O O O O O Si O O O Si O O Si O Si O O Si O O O Si O Si O O O O O Si O Si O Hf O Hf O O O O O O O O O Hf Hf Hf Hf O O O O O O O Hf Hf Hf O O O O O Hf Hf O O O O Hf O Hf O O O Hf O Hf Hf O Hf O O Hf O O O O Hf Hf Hf O Hf O O O O O Hf O Hf O O O O O O O Nb O O Ta Nb O O O Ta O Ta O O O O O O Ta O O Nb Nb O O", "tags": "1101001110111000010010110100001001100010000000110111110001011111001110111111111111212121212221121122212222212222121221221212122121211121211112221111111111111111111111111111", "positions_angstrom": [[6.558, 5.212, 12.907], [5.789, 7.577, 9.623], [6.332, 1.3, 5.298], [6.113, 2.982, 10.63], [5.314, 8.679, 8.506], [4.929, 1.329, 6.152], [4.137, 1.862, 12.004], [7.568, 3.722, 10.577], [2.224, 9.308, 13.233], [9.841, 3.925, 7.025], [6.468, 1.928, 13.083], [9.033, 1.282, 11.853], [0.908, 3.601, 11.511], [1.359, 10.039, 5.545], [8.41, 9.022, 7.492], [3.289, 8.158, 5.725], [5.456, 6.79, 6.521], [7.433, 5.06, 11.529], [3.045, 9.826, 7.738], [9.927, 9.384, 7.063], [4.554, 6.652, 10.129], [8.284, 3.799, 7.487], [2.334, 1.647, 10.218], [0.004, 1.157, 11.172], [10.483, 0.13, 6.19], [10.177, 7.55, 12.442], [7.74, 1.018, 6.072], [6.879, 6.454, 7.216], [4.402, 2.863, 6.232], [0.426, 1.409, 7.06], [8.588, 2.738, 11.33], [3.821, 6.833, 6.504], [3.861, 0.31, 5.462], [5.276, 4.209, 12.771], [6.015, 6.739, 13.089], [8.003, 7.577, 6.887], [0.567, 2.962, 7.451], [3.082, 6.84, 7.982], [0.911, 2.338, 10.501], [7.867, 2.301, 7.059], [8.279, 9.181, 9.084], [9.19, 0.723, 5.319], [6.716, 6.516, 8.835], [3.444, 5.372, 5.878], [4.472, 10.071, 8.511], [1.948, 3.514, 6.877], [8.951, 1.192, 13.475], [4.337, 10.498, 10.055], [2.856, 9.693, 6.107], [0.314, 6.216, 11.786], [9.403, 1.588, 17.002], [3.475, 5.819, 9.209], [6.59, 8.339, 10.819], [7.301, 5.215, 15.844], [8.104, 3.951, 9.079], [0.556, 2.949, 9.07], [3.469, 4.04, 6.827], [0.836, 8.597, 12.882], [7.447, 10.14, 6.854], [9.265, 7.294, 13.749], [5.469, 2.726, 12.113], [2.64, 10.2, 11.976], [1.483, 5.105, 11.652], [2.23, 5.054, 13.108], [3.98, 4.497, 8.332], [5.157, 0.792, 7.686], [2.351, 5.426, 10.304], [8.065, 0.069, 11.308], [3.374, 0.794, 11.078], [7.414, 4.981, 6.791], [8.055, 9.082, 10.665], [9.228, 8.21, 11.316], [7.573, 5.488, 20.691], [4.081, 1.531, 19.434], [4.875, 8.776, 17.603], [2.873, 4.958, 15.97], [6.16, 0.063, 20.773], [5.513, 5.301, 20.724], [5.157, 6.954, 18.541], [6.651, 9.235, 18.291], [5.787, 5.272, 16.329], [5.79, 2.723, 21.112], [2.388, 9.492, 24.693], [5.949, 7.957, 21.101], [2.386, 2.807, 23.168], [4.225, 3.701, 20.18], [5.885, 8.056, 23.173], [7.472, 8.917, 20.023], [4.136, 6.653, 22.687], [3.147, 7.577, 17.174], [9.387, 9.488, 24.698], [7.635, 9.175, 22.881], [2.385, 1.431, 24.64], [9.591, 8.515, 21.108], [8.844, 0.109, 19.722], [4.138, 0.142, 24.265], [4.144, 5.531, 17.46], [0.402, 3.5, 20.276], [2.386, 6.682, 24.643], [0.636, 9.175, 22.878], [0.639, 6.654, 22.686], [8.037, 7.018, 19.619], [0.636, 3.925, 22.875], [5.886, 2.808, 23.168], [7.637, 0.141, 24.266], [2.384, 4.24, 24.694], [7.634, 6.655, 22.687], [9.422, 2.495, 21.13], [4.135, 1.404, 22.684], [7.636, 5.391, 24.266], [0.638, 1.403, 22.682], [9.386, 2.807, 23.167], [7.79, 3.847, 19.739], [5.887, 4.236, 24.697], [2.397, 10.458, 21.25], [4.136, 5.391, 24.269], [7.637, 1.403, 22.683], [1.326, 8.247, 17.413], [0.637, 5.391, 24.265], [9.387, 6.678, 24.641], [0.485, 10.424, 20.904], [4.136, 3.926, 22.88], [0.092, 3.985, 18.35], [9.386, 8.057, 23.172], [0.695, 6.765, 18.496], [4.139, 9.178, 22.876], [9.386, 1.427, 24.636], [3.398, 8.156, 13.399], [2.387, 8.058, 23.171], [7.498, 1.919, 20.306], [0.637, 0.142, 24.264], [5.892, 9.864, 13.456], [4.247, 6.993, 20.408], [9.469, 9.118, 17.257], [5.886, 9.485, 24.702], [2.305, 7.557, 21.017], [9.387, 4.238, 24.695], [3.282, 5.407, 19.426], [5.227, 1.77, 17.42], [0.555, 1.41, 19.46], [0.404, 7.079, 20.386], [5.887, 1.426, 24.635], [7.637, 3.926, 22.878], [5.883, 6.677, 24.643], [7.399, 4.896, 14.243], [1.334, 2.542, 16.461], [8.25, 4.099, 16.552], [4.073, 9.141, 19.583], [4.235, 0.18, 20.664], [0.111, 4.362, 15.148], [4.66, 3.645, 18.197], [10.106, 0.218, 18.083], [7.228, 0.629, 14.265], [6.829, 1.655, 18.511], [10.007, 5.284, 20.718], [2.319, 10.155, 14.594], [5.196, 8.217, 13.881], [8.035, 6.663, 16.146], [2.503, 1.144, 15.816], [8.146, 9.516, 14.899], [3.968, 2.298, 15.875], [0.745, 9.278, 19.265], [0.482, 7.764, 15.69], [1.271, 10.469, 17.042], [2.328, 3.245, 20.963], [9.127, 8.035, 15.529], [2.122, 2.252, 14.153], [6.574, 1.278, 15.806], [1.918, 4.025, 14.706], [10.009, 3.393, 16.744], [5.378, 8.18, 15.672], [4.028, 0.096, 17.017]]}, "structure_after_r2SCAN": {"cell_angstrom": [10.5, 10.5, 30.0], "elements": "Si Si O O O Si O Si Si O O Si O O Si O O O O O O Si O O Si Si Si Si O O O Si O O O O Si O Si O O O O O Si O O O Si O O Si O Si O O Si O O O Si O Si O O O O O Si O Si O Hf O Hf O O O O O O O O O Hf Hf Hf Hf O O O O O O O Hf Hf Hf O O O O O Hf Hf O O O O Hf O Hf O O O Hf O Hf Hf O Hf O O Hf O O O O Hf Hf Hf O Hf O O O O O Hf O Hf O O O O O O O Nb O O Ta Nb O O O Ta O Ta O O O O O O Ta O O Nb Nb O O", "tags": "1101001110111000010010110100001001100010000000110111110001011111001110111111111111212121212221121122212222212222121221221212122121211121211112221111111111111111111111111111", "positions_angstrom": [[6.687, 5.035, 12.909], [5.781, 7.569, 9.617], [6.332, 1.3, 5.298], [6.147, 2.872, 10.608], [5.314, 8.679, 8.506], [4.929, 1.329, 6.152], [4.159, 1.794, 12.002], [7.607, 3.595, 10.555], [2.311, 9.119, 13.082], [9.841, 3.925, 7.025], [6.556, 1.736, 12.994], [9.133, 1.163, 11.815], [0.958, 3.467, 11.519], [1.359, 10.039, 5.545], [8.41, 9.022, 7.492], [3.289, 8.158, 5.725], [5.456, 6.79, 6.521], [7.534, 4.904, 11.527], [3.045, 9.826, 7.738], [9.927, 9.384, 7.063], [4.545, 6.649, 10.123], [8.284, 3.799, 7.487], [2.396, 1.616, 10.143], [0.074, 1.035, 11.079], [10.483, 0.13, 6.19], [10.217, 7.401, 12.366], [7.74, 1.018, 6.072], [6.879, 6.454, 7.216], [4.402, 2.863, 6.232], [0.426, 1.409, 7.06], [8.639, 2.566, 11.218], [3.821, 6.833, 6.504], [3.861, 0.31, 5.462], [5.386, 4.055, 12.802], [6.178, 6.567, 13.055], [8.003, 7.577, 6.887], [0.567, 2.962, 7.451], [3.082, 6.84, 7.982], [0.954, 2.257, 10.451], [7.867, 2.301, 7.059], [8.279, 9.181, 9.084], [9.19, 0.723, 5.319], [6.716, 6.516, 8.835], [3.444, 5.372, 5.878], [4.472, 10.071, 8.511], [1.948, 3.514, 6.877], [9.096, 1.129, 13.44], [4.383, 10.47, 10.06], [2.856, 9.693, 6.107], [0.363, 6.05, 11.778], [9.548, 1.316, 16.944], [3.475, 5.809, 9.206], [6.609, 8.282, 10.826], [7.444, 4.978, 15.797], [8.104, 3.951, 9.079], [0.556, 2.949, 9.07], [3.469, 4.04, 6.827], [0.889, 8.448, 12.776], [7.447, 10.14, 6.854], [9.29, 7.15, 13.656], [5.536, 2.587, 12.102], [2.604, 10.155, 11.899], [1.546, 4.968, 11.647], [2.344, 4.87, 13.068], [3.98, 4.497, 8.332], [5.157, 0.792, 7.686], [2.379, 5.344, 10.295], [8.167, -0.102, 11.404], [3.389, 0.754, 11.056], [7.414, 4.981, 6.791], [8.101, 8.962, 10.659], [9.276, 8.023, 11.207], [7.735, 5.116, 20.57], [4.24, 1.17, 19.32], [4.998, 8.446, 17.502], [2.992, 4.628, 15.887], [6.348, -0.328, 20.657], [5.679, 4.924, 20.607], [5.283, 6.606, 18.428], [6.798, 8.843, 18.168], [5.917, 4.966, 16.246], [5.944, 2.318, 21.0], [2.562, 9.095, 24.576], [6.139, 7.566, 20.978], [2.56, 2.411, 23.05], [4.395, 3.335, 20.076], [6.059, 7.66, 23.056], [7.652, 8.53, 19.88], [4.31, 6.257, 22.57], [3.265, 7.254, 17.1], [9.561, 9.091, 24.581], [7.81, 8.779, 22.763], [2.559, 1.035, 24.523], [9.77, 8.122, 20.984], [8.998, -0.244, 19.614], [4.312, -0.254, 24.148], [4.27, 5.182, 17.371], [0.582, 3.112, 20.192], [2.56, 6.285, 24.526], [0.81, 8.778, 22.76], [0.813, 6.258, 22.569], [8.218, 6.633, 19.485], [0.81, 3.528, 22.758], [6.06, 2.412, 23.051], [7.811, -0.256, 24.149], [2.558, 3.844, 24.577], [7.808, 6.259, 22.57], [9.59, 2.122, 21.019], [4.309, 1.008, 22.567], [7.811, 4.995, 24.149], [0.813, 1.007, 22.565], [9.56, 2.411, 23.05], [7.942, 3.466, 19.635], [6.062, 3.84, 24.58], [2.587, 10.08, 21.154], [4.31, 4.995, 24.151], [7.812, 1.007, 22.566], [1.441, 7.924, 17.293], [0.811, 4.994, 24.148], [9.561, 6.282, 24.523], [0.694, 10.032, 20.802], [4.311, 3.529, 22.762], [0.29, 3.652, 18.277], [9.56, 7.661, 23.054], [0.823, 6.43, 18.361], [4.313, 8.781, 22.759], [9.56, 1.031, 24.519], [3.51, 7.993, 13.081], [2.561, 7.661, 23.053], [7.666, 1.538, 20.188], [0.811, -0.254, 24.146], [6.045, 9.679, 13.411], [4.411, 6.634, 20.294], [9.596, 8.821, 17.199], [6.06, 9.089, 24.585], [2.461, 7.193, 20.899], [9.561, 3.842, 24.578], [3.427, 5.04, 19.341], [5.38, 1.462, 17.3], [0.727, 1.054, 19.38], [0.563, 6.686, 20.261], [6.061, 1.029, 24.518], [7.811, 3.529, 22.76], [6.058, 6.28, 24.526], [7.567, 4.668, 14.2], [1.479, 2.253, 16.378], [8.424, 3.902, 16.529], [4.244, 8.797, 19.492], [4.431, -0.156, 20.568], [0.237, 4.059, 15.062], [4.823, 3.308, 18.095], [10.267, -0.074, 17.996], [7.386, 0.452, 14.165], [6.953, 1.268, 18.413], [10.178, 4.902, 20.61], [2.491, 9.851, 14.504], [5.275, 8.044, 13.728], [8.099, 6.46, 16.077], [2.629, 0.86, 15.713], [8.323, 9.378, 14.847], [4.105, 1.986, 15.749], [0.915, 8.95, 19.135], [0.562, 7.485, 15.573], [1.4, 10.167, 16.924], [2.508, 2.857, 20.869], [9.213, 7.823, 15.466], [2.19, 1.956, 14.05], [6.741, 1.105, 15.701], [2.032, 3.738, 14.603], [10.151, 3.114, 16.679], [5.373, 7.93, 15.521], [4.195, -0.212, 16.943]]}, "run_times": ["melt and quench of 2 cells with the learned potential PET-MAD, 64 runs (172 atoms): 2,566 to 5,999 s each on 4 vCPUs (AMD EPYC, Intel Xeon).", "r²SCAN relaxation, 128 runs (172 atoms): 135 to 1,030 s each on 16 vCPUs (AMD EPYC, Intel Xeon).", "HSE06 single point, 4 runs (172 atoms): 442 to 1,088 s each on 16 vCPUs (AMD EPYC, Intel Xeon)."]}